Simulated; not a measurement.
{"formula": "Hf3Ru4Ge", "space_group": "Pmmm", "property": "band gap", "method": {"name": "HSE06, without phonons or spin–orbit coupling", "program": "dft", "known_error": "In our tests HSE06 closed several narrow gaps, of up to 0.3 eV, and an optical one of 0.75 eV. A zero can also be false where the real crystal has a lower symmetry."}, "values": {"band_gap_eV": 0.0}, "structure": {"cell": {"a": 3.222, "b": 4.462, "c": 8.917}, "sites": [["Hf", "1a", 0, 0, 0], ["Hf", "2r", 0, 0.5, 0.2598], ["Ru", "1f", 0.5, 0.5, 0], ["Ru", "1h", 0.5, 0.5, 0.5], ["Ru", "2s", 0.5, 0, 0.2592], ["Ge", "1c", 0, 0, 0.5]], "relaxed_in": "r²SCAN", "starting_structure": "a calculated one from the Alexandria database"}, "ground_state": {"method": "r²SCAN", "program": "dft", "energy_above_hull_meV_per_atom": 51, "band_gap_eV": 0.0, "band_gap_with_spin_orbit_eV": 0.0, "magnetic_order": "none"}, "run_times": {"this_property": ["HSE06 single point with band energies (8 atoms, 120 k-points, bands at 8 k-points): 22 s on 16 vCPUs (AMD EPYC)."]}}